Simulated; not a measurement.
{"formula": "In8As7P", "space_group": "F-43m", "property": "electric field gradients and quadrupole couplings", "method": {"name": "r²SCAN+rVV10", "program": "dft", "known_error": "In our tests on 74 crystals, 83 quadrupole couplings of various elements lay typically 10% from the measured ones, and within 25% four times in five, though small ones can be far off."}, "notes": ["The gradients are for atoms at rest. Vzz is the tensor's principal value of largest size. A coupling is the size of eQVzz/h, for the isotope's tabulated quadrupole moment Q (Stone, IAEA, INDC(NDS)-0833, 2021). A site's number counts its element's sites in the structure's order.", "Spin–orbit coupling is left out, which can move the gradients at and beside In. In our tests it moved some heavy elements' by next to nothing, and Bi's in Bi₂Se₃ by over half."], "caution": "Some of these results are doubtful; see the notes after them.", "structure": {"cell": {"a": 12.114}, "sites": [["In", "16e", 0.1251, 0.1251, 0.1251], ["In", "16e", 0.6228, 0.6228, 0.6228], ["As", "4a", 0, 0, 0], ["As", "24g", 0.5004, 0.25, 0.25], ["P", "4b", 0.5, 0.5, 0.5]], "relaxed_in": "r²SCAN+rVV10", "starting_structure": "an ordered model of a disordered alloy, made by putting other elements into a structure from the Materials Project or the Crystallography Open Database and relaxing it with the learned potential PET-OMat"}, "values": {"sites": {"In1": {"Vzz_1e21_V_per_m2": 0.084, "asymmetry": 0.0, "isotope": "115In", "quadrupole_coupling_size_MHz": 1.57, "highest_NQR_line_MHz": 0.261}, "In2": {"Vzz_1e21_V_per_m2": -0.87, "asymmetry": 0.0, "isotope": "115In", "quadrupole_coupling_size_MHz": 16.2, "highest_NQR_line_MHz": 2.7}, "As1": {"Vzz_1e21_V_per_m2": 0.0}, "As2": {"Vzz_1e21_V_per_m2": 1.04, "asymmetry": 0.26, "Vzz_axis": "along ⟨110⟩", "isotope": "75As", "quadrupole_coupling_size_MHz": 7.84, "highest_NQR_line_MHz": 3.97}, "P": {"Vzz_1e21_V_per_m2": 0.0}}}, "ground_state": {"method": "r²SCAN+rVV10", "program": "dft", "energy_above_hull_meV_per_atom": 2, "magnetic_order": "none"}, "notes_on_the_results": {"notes": ["By Löwdin's projections, As2's p orbital along the axis of Vzz holds 1.25 electrons, and the two across it 1.26 each on average. These counts move charge from anions to cations, so they compare only between sites with like neighbours, and to about 0.03 electron. In our tests an imbalance of under 0.2 electron followed the gradient poorly.", "The remaining notes are on the crystal's structure and ground state.", "In r²SCAN+rVV10, a gap as narrow as this crystal's is often half the real one, or less."]}, "run_times": {"this_property": ["r²SCAN+rVV10 single point with electric field gradients (16 atoms, 5×5×5 k-mesh): 15 s on 4 vCPUs (AMD EPYC).", "r²SCAN+rVV10 single point (16 atoms, 5×5×5 k-mesh): 34 s on 4 vCPUs (AMD EPYC).", "Together these used 3.3 vCPU-minutes."]}}